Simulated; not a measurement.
{"step": "Al(acac)I2* → AlI2* + acac*", "abbreviations": {"acac": "acetylacetonate, C5H7O2"}, "face": "IrAl(110)", "about": "Part of a network of reactions for the thermal atomic layer deposition of IrAl on itself. The slab was cut from the crystal at rev-vdW-DF2's lattice (a = 3.006 Å), and is 6.5 Å thick, with its lowest 50% of atoms held and Al and Ir outermost. In rev-vdW-DF2 it had the lowest surface energy, by only 1 to 3%, of 8 endings of 5 low-index faces that aren't polar, each in its smallest cell, at chemical potentials midway between those of the film's equilibria with its two neighbouring solids. In rev-vdW-DF2's tests of this slab with Cl, CO and an adatom, a finer k-mesh than the energies' moved an energy of adsorption by up to 0.04 eV (2.2%), a wider cell (where the site was the same) by 0.02 eV (1.0%), and more held layers by 0.08 eV (4.1%), where the percentages are of those energies' mean size.", "method": "Plane-wave PAW DFT in our DFT code. rev-vdW-DF2 made the structures and vibrations, from starts that learned potentials proposed, and r²SCAN+rVV10, optB88-vdW and RPBE are single points on those structures. optB88-vdW is close kin to rev-vdW-DF2, so their agreement shows little, and RPBE has no dispersion, so it binds large fragments too weakly. A star marks what is adsorbed. Each fragment is alone in its cell on a clean face, where a film that grows is crowded and rough. Energies are electronic, with no zero-point energy unless they say so. The slab is Al56Ir56, with its lowest 56 atoms held, in a cell of 1.79 nm² by 25 Å, with a dipole correction. Its k-mesh is 2×2 shifted for structures and 2×2 shifted for energies, which are extrapolated from a Gaussian smearing of 0.2 eV. Each energy had a search for lower electronic states. rev-vdW-DF2's also tested for a magnet, and the other methods have spin only where it found one. Wavenumbers are with the slab held still, so by the reduced mass the stretch of a bond to one of its atoms is too low, by up to about half where that atom is much the lighter. Reactants and products are each at their lowest found, and apart, from runs that aren't among those timed here. Free molecules and solids were relaxed in rev-vdW-DF2 too, in cells and meshes of their own, and each method has one cutoff for them and the slab. Atoms count as bonded within 1.22 times the sum of their covalent radii plus 0.1 Å, and hollows of different stacking aren't told apart.", "search": "The learned potential PET-MAD began 64 scans, and refined the lowest, which it also tried at 24 other places. Another learned potential climbed from 32 copies of the lowest tops. A second search began from a low pose of Al(acac)I2* that DFT had relaxed. DFT tried 2 of the lowest paths, and a lower one may exist. Moves between sites and conformers are taken to be faster than the step. One calculator jumped between all these structures, which is the likely cause of any warning on its trajectory's energy.", "known_errors": ["Against 15 barriers of small molecules on Ru, Rh, Ir and NiAl, derived from measurements (three are those of functionals that match molecular beams, one of them RPBE), the mean absolute error was 0.41 eV (46% of the mean size) in rev-vdW-DF2, 0.50 (55%) in r²SCAN+rVV10, 0.35 (39%) in optB88-vdW and 0.16 (18%) in RPBE. On average rev-vdW-DF2 put the 7 from the gas 0.56 eV (77%) too low, the 5 splittings on the surface 0.29 eV (31%) too low and the 3 recombinations 0.28 eV (22%) too high. In rev-vdW-DF2, 29 differences between them of over 0.2 eV (0.87 on average) were 58% off, and 86% had the right sign. So rev-vdW-DF2 missed our pass mark (0.2 eV and 25%, with differences under 50% off and 85% right in sign). RPBE met it. Trends between faces are barely tested. No measured case had a halogen, a precursor or a large ligand, or was on Mo or a silicide.", "In all 26 whole reactions that were checked against tabulated enthalpies (of metal halides, carbonyls and RuO₄), all four methods put the way from the gaseous precursor to the film too far uphill, by a mean 1.6 to 1.9 eV a molecule (47% to 57% of the mean size). Their spread doesn't show this error, and how it's shared among the steps is unknown.", "A random 162 steps were searched again on PET-MAD alone, about three times as hard and from another seed. In rev-vdW-DF2 its top was over 0.1 eV lower (about 14% of a typical barrier) in 24, and that much higher in 11. Only 10 of the lower ones were converged saddles that lead to the products, and those were at most 0.5 eV lower.", "As a test of the program alone, VASP made r²SCAN+rVV10 single points on the same structures for 1099 steps of smaller fragments without spin. Its barriers differed from our DFT code's by a mean 0.004 eV (0.6% of their mean size), and by at most 0.03."], "outcome": "The top is a saddle that was converged on DFT's forces, with a negative curvature along its mode. DFT relaxations from its two sides gave the structures before and after it. Those could stop at 0.05 eV/Å, so either may be a shelf and no true minimum. It's the highest point of a path of several stages, not all of which DFT followed.", "top_above_the_reactants_eV": {"rev-vdW-DF2": 1.01, "r²SCAN+rVV10": 1.15, "optB88-vdW": 0.96, "RPBE": 1.01, "range": "0.19 eV, 18% of their mean size (0.19 eV without RPBE)"}, "top_above_the_free_molecule_eV": {"rev-vdW-DF2": -1.46, "r²SCAN+rVV10": -1.72, "optB88-vdW": -1.35, "RPBE": 1.0, "range": "2.72 eV, 197% of their mean size (0.37 eV without RPBE)", "signs": "differ, but only by RPBE's"}, "reaction_energy_eV": {"rev-vdW-DF2": 0.73, "r²SCAN+rVV10": 0.85, "optB88-vdW": 0.72, "RPBE": 0.39, "range": "0.46 eV, 68% of their mean size (0.13 eV without RPBE)", "signs": "agree"}, "rates": {"about": "By transition-state theory, at kT/h over the highest in free energy of the top and the two sides, with no tunnelling, diffusion or count of equivalent paths. Where two fragments meet, a constant is per site, and is to be multiplied by both coverages. The adsorbate's atoms vibrate harmonically on a rigid slab, with imaginary modes and those under 50 cm⁻¹ raised to that, which understates the entropy of what is loosely bound.", "°C": [200, 300, 400], "forward": {"rev-vdW-DF2_zero_point_change_to_the_top_eV": -0.03, "rev-vdW-DF2_prefactor_over_the_top_at_300_°C_per_s": "1.0e+13", "log10_rate_constant_per_s": {"rev-vdW-DF2": [2.6, 4.4, 5.7], "r²SCAN+rVV10": [1.1, 3.2, 4.7], "optB88-vdW": [3.1, 4.8, 6.1], "RPBE": [2.6, 4.4, 5.7], "range": [2.0, 1.6, 1.4], "range_without_RPBE": [2.0, 1.6, 1.4]}}, "backward": {"rev-vdW-DF2_zero_point_change_to_the_top_eV": -0.02, "rev-vdW-DF2_prefactor_over_the_top_at_300_°C_per_s": "1.3e+12", "log10_rate_constant_per_s": {"rev-vdW-DF2": [9.3, 9.8, 10.2], "r²SCAN+rVV10": [9.2, 9.7, 10.1], "optB88-vdW": [9.7, 10.1, 10.4], "RPBE": [5.7, 6.8, 7.6], "range": [4.0, 3.3, 2.8], "range_without_RPBE": [0.5, 0.4, 0.3]}}, "from_the_gas": {"about": "Of an ideal gas that is trapped at every collision, and then either leaves or takes this step, on 15 sites a nm².", "collisions_per_site_and_s_at_10_Pa": [4100.0, 3800.0, 3500.0], "log10_chance_per_collision": {"rev-vdW-DF2": [0.0, 0.0, 0.0], "r²SCAN+rVV10": [0.0, 0.0, 0.0], "optB88-vdW": [0.0, 0.0, 0.0], "RPBE": [-18.3, -16.4, -15.0], "range": [18.3, 16.4, 15.0], "range_without_RPBE": [0.0, 0.0, 0.0]}}}, "in_rev-vdW-DF2": {"apart": {"Al(acac)I2*": "Al to 1 Al and 1 Ir; C to 1 Ir (×3); O to 2 Al and 1 Ir; O to 1 Al; I to 1 Ir", "AlI2*": "Al to 2 Al and 1 Ir; I to 1 Ir", "acac*": "C to 1 Ir (×2); O to 1 Al and 1 Ir; O to 1 Al"}, "along_the_path": {"before": {"eV_against_the_top_on_the_structures_mesh": -0.49, "parting_Al1–O7_Å": 1.83, "bonded": "Al to 2 Al and 1 Ir; C to 1 Ir (×3); O to 1 Al; O to 2 Al; I to 1 Ir"}, "top": {"eV_against_the_top_on_the_structures_mesh": 0.0, "parting_Al1–O7_Å": 2.32, "bonded": "Al to 2 Al and 1 Ir; C to 1 Ir (×3); O to 1 Al and 1 Ir; O to 2 Al; I to 1 Ir"}, "after": {"eV_against_the_top_on_the_structures_mesh": -0.05, "parting_Al1–O7_Å": 2.91, "bonded": "Al to 1 Ir; C to 1 Ir (×3); O to 1 Al and 1 Ir; O to 2 Al; I to 1 Ir"}}, "at_the_top": {"bonds_to_the_slab_Å": {"Al1–Ir(s)": [2.38], "Al1–Al(s)": [3.02, 3.1], "C6–Ir(s)": [2.17], "O7–Al(s)": [1.97], "O7–Ir(s)": [2.33], "C8–Ir(s)": [2.22], "C10–Ir(s)": [2.18], "O15–Al(s)": [1.99, 1.99], "I17–Ir(s)": [2.81]}, "own_bonds_Å": {"C2–C6": 1.5, "Al1–O7": 2.32, "C6–O7": 1.4, "C6–C8": 1.48, "C8–C10": 1.43, "C10–C11": 1.51, "C10–O15": 1.42, "Al1–I16": 2.52, "Al1–I17": 2.72}, "bader_charge_e": -0.92, "bader_charges_e": {"Al1": 1.94, "C2": 0.03, "C6": 0.4, "O7": -1.28, "C8": -0.09, "C10": 0.38, "C11": 0.04, "O15": -1.35, "I16": -0.69, "I17": -0.46}, "work_function_eV": {"clean": 5.18, "with_it": 4.74}, "d_band_centre_of_the_bonded_atoms_when_clean_eV": -1.7, "largest_move_of_a_slab_atom_Å": 0.38, "wavenumbers_cm-1": "118i 25 30 37 65 94 104 129 133 145 193 212 226 241 249 258 287 297 343 381 423 438 454 504 564 634 769 784 908 929 993 1006 1016 1065 1152 1199 1245 1351 1353 1400 1416 1421 1423 1425 2914 2917 2972 2997 3022 3030 3035", "structure_Å": "Al1 0.00 0.00 2.11; C2 -2.19 3.23 3.02; H3 -1.19 3.62 2.80; H4 -2.15 2.64 3.96; H5 -2.88 4.08 3.17; C6 -2.68 2.35 1.90; O7 -1.73 1.41 1.47; C8 -4.05 1.83 1.98; H9 -4.71 2.46 2.58; C10 -4.49 0.47 1.87; C11 -5.54 -0.03 2.83; H12 -5.03 -0.37 3.75; H13 -6.11 -0.88 2.42; H14 -6.25 0.76 3.09; O15 -3.61 -0.56 1.44; I16 -0.98 -0.65 4.33; I17 2.25 1.44 2.61; Al(s) 0.24 2.07 -0.19; Al(s) -2.27 0.10 0.11; Ir(s) 0.20 -0.61 -0.19; Ir(s) -2.35 2.96 -0.16; Ir(s) -4.89 1.45 -0.04; Al(s) -4.68 -1.47 0.03; Ir(s) 2.69 1.14 -0.15"}}, "notes": ["Whatever has over nine atoms other than H is in a wider cell than the rest. Each energy is taken against its own cell's clean slab.", "No barrier was sought between the gas and its adsorbed state."], "run_times": ["a search for a fragment's poses with the learned potential PET-MAD (129 atoms): 954 s on 16 vCPUs (AMD EPYC).", "a search for a step's saddles with the learned potential PET-MAD, 2 runs (129 atoms): 2,128 to 3,586 s each on 16 vCPUs (AMD EPYC, Intel Xeon).", "rev-vdW-DF2 search for a saddle and its ends in our DFT code, with the learned potential PET-MAD choosing the steps, 2 runs (129 atoms): 1,431 to 13,194 s each on 16 vCPUs (Intel Xeon).", "rev-vdW-DF2 relaxation of a slab in our DFT code (112 atoms): 81 s on 16 vCPUs (AMD EPYC).", "rev-vdW-DF2 single point on a slab in our DFT code, with a search for lower electronic states, 3 runs (112 to 129 atoms): 57 to 543 s each on 16 vCPUs (AMD EPYC).", "r²SCAN+rVV10 single point on a slab in our DFT code, with a search for lower electronic states, 2 runs (112 to 129 atoms): 245 to 415 s each on 16 vCPUs (AMD EPYC, Intel Xeon).", "optB88-vdW single point on a slab in our DFT code, with a search for lower electronic states, 2 runs (112 to 129 atoms): 50 to 75 s each on 16 vCPUs (AMD EPYC).", "RPBE single point on a slab in our DFT code, with a search for lower electronic states, 2 runs (112 to 129 atoms): 50 to 65 s each on 16 vCPUs (AMD EPYC, Intel Xeon).", "searches for saddles and their ends with a learned potential, and not DFT (129 atoms): 12 s on one shared H100.", "rev-vdW-DF2 force constants of an adsorbate by finite differences in our DFT code, 3 runs (129 atoms): 1,161 to 1,468 s each on 16 vCPUs (AMD EPYC, Intel Xeon)."]}